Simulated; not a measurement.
{"formula": "Cr2PdAu8", "space_group": "Immm", "property": "magnetic ground state among collinear orders", "method": {"name": "r²SCAN", "program": "dft", "known_error": "On metals of V to Ni other than oxides and halides in our tests, it told rightly whether a magnet has a net moment or is an antiferromagnet in 82 of 96, made strong magnets' net moments 14% too large on average, and gave moments to 13 of 22 that have no magnetic order. Its competing phases and elements may have used any of our builds. Put on one zero, their energies agreed within 0.13 meV per atom in nine of ten, but about one magnetic run in fifty ended in another state."}, "notes": ["The moments are spins alone, and a site's is that within a sphere whose radius is about 0.4 of its atom's shortest bond.", "A label such as Au2 counts that element's sites, in the structure's order.", "The values with spin–orbit coupling rest on a further run, with no atom moved and the spins started along c. All the others leave it out.", "r²SCAN puts the magnetic metals Cr, Fe and Co too low in energy beside many of their compounds, so one that has been made can seem unstable, most of all where that element is among its competing phases.", "Plain r²SCAN's moments in the antiferromagnetic metals that we tested were about right where the measured ones are large, but 1 to 2 μB too high where those are about 2 μB or less. Plain r²SCAN also gives moments, small or large, to many metals that have no magnetic order."], "caution": "Some of these results are doubtful; see the notes after them.", "values": {"magnetic_order": "antiferromagnetic", "kind_of_order_is_decided_in_this_method": true, "net_moment_μB_per_formula_unit": 0.0, "site_moments_μB": {"Cr": [3.67, -3.67], "Au2": [0.04, -0.04], "Au3": [0.05, -0.05]}, "with_spin_orbit": {"sizes_of_spin_moments_μB": {"Cr": 3.64}}, "without_it_on_the_same_k_points": {"sizes_of_spin_moments_μB": {"Cr": 3.66}}, "list_of_orders": [{"order": "the ground state's order (spins opposed in none of the Cr–Cr pairs at 4.34 Å, all at 4.85 Å and none at 6.91 Å)", "energy_meV_per_magnetic_atom": -65}, {"order": "spins opposed in half of the Cr–Cr pairs at 4.34 Å, none at 4.85 Å and none at 6.91 Å", "energy_meV_per_magnetic_atom": -52}, {"order": "spins opposed in all of the Cr–Cr pairs at 4.34 Å, none at 4.85 Å and none at 6.91 Å", "energy_meV_per_magnetic_atom": -39}, {"order": "spins opposed in half of the Cr–Cr pairs at 4.34 Å, all at 4.85 Å and none at 6.91 Å", "energy_meV_per_magnetic_atom": -37}, {"order": "parallel spins", "energy_meV_per_magnetic_atom": 0}]}, "structure": {"cell": {"a": 4.436, "b": 6.9, "c": 12.548}, "sites": [["Cr", "4i", 0, 0, 0.3069], ["Pd", "2a", 0, 0, 0], ["Au", "4h", 0, 0.2063, 0.5], ["Au", "4j", 0.5, 0, 0.1585], ["Au", "8l", 0, 0.2851, 0.1486]], "relaxed_in": "r²SCAN", "starting_structure": "a calculated one from the Alexandria database"}, "ground_state": {"method": "r²SCAN", "program": "dft", "energy_above_hull_meV_per_atom": 73}, "notes_on_the_results": {"notes": ["By their coarse meshes of k-points, the list's energies can be several meV off.", "Spins are parallel out to 4.44 Å, and opposed in all of the Cr–Cr pairs at 4.85 Å and in all at 6.57 Å. The spins form (001) layers 1.4 to 4.8 Å apart, two up and two down.", "This is the lowest state found from ten collinear starts. The list's distances and energies, per Cr, are from rougher runs with fewer k-points, on the structure relaxed from parallel spins. With the two compared states relaxed and with the full k-points, this state lies 66 meV per Cr below parallel spins. The list leaves out further states, from −33 up."]}}